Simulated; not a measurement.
{"fragment": "SiBrI2", "formula": "SiBrI2", "face": "Mo₅Si₃(110)", "about": "Part of a network of reactions for the thermal atomic layer deposition of Mo5Si3 on itself. The slab was cut from the crystal at rev-vdW-DF2's lattice (a = 9.661, c = 4.905 Å), and is 6.8 Å thick, with its lowest 39% of atoms held and Si outermost. In rev-vdW-DF2 it had the lowest surface energy of 18 endings of 3 low-index faces that aren't polar, each in its smallest cell, at chemical potentials midway between those of the film's equilibria with its two neighbouring solids. In rev-vdW-DF2's tests of this slab with Cl, CO and an adatom, a finer k-mesh than the energies' moved an energy of adsorption by up to 0.01 eV (0.7%), a wider cell (where the site was the same) by 0.010 eV (0.5%), and more held layers by 0.11 eV (5.8%), where the percentages are of those energies' mean size.", "method": "Plane-wave PAW DFT. rev-vdW-DF2 made the structures and vibrations, from starts that learned potentials proposed, and r²SCAN+rVV10, optB88-vdW and RPBE are single points on those structures. optB88-vdW is close kin to rev-vdW-DF2, so their agreement shows little, and RPBE has no dispersion, so it binds large fragments too weakly. A star marks what is adsorbed. Each fragment is alone in its cell on a clean face, where a film that grows is crowded and rough. Energies are electronic, with no zero-point energy unless they say so. The slab is Mo30Si24, with its lowest 21 atoms held, in a cell of 1.01 nm² by 22.5 Å, with a dipole correction. Its k-mesh is 2×2 shifted for structures and 3×3 for energies, which are extrapolated from a Gaussian smearing of 0.2 eV. Each energy had a search for lower electronic states. rev-vdW-DF2's also tested for a magnet, and the other methods have spin only where it found one. Free molecules and solids were relaxed in rev-vdW-DF2 too, in cells and meshes of their own, and each method has one cutoff for them and the slab. Atoms count as bonded within 1.22 times the sum of their covalent radii plus 0.1 Å, and hollows of different stacking aren't told apart. Wavenumbers are with the slab held still, so by the reduced mass the stretch of a bond to one of its atoms is too low, by up to about half where that atom is much the lighter.", "search": "The learned potential PET-MAD relaxed 112 starts, which were made by docking it at random sites. It then tried 64 changes to the lowest. Another learned potential relaxed 144 more starts. DFT relaxed 4 of the proposed structures.", "known_errors": ["Against 9 binding energies of H, O and small molecules on Ru, Rh and Ir, derived from measurements, the mean absolute error was 0.33 eV (29% of the mean size) in rev-vdW-DF2, 0.49 (43%) in r²SCAN+rVV10, 0.33 (29%) in optB88-vdW and 0.29 (25%) in RPBE. In rev-vdW-DF2, all of them were too strong. RPBE's error is mostly that of NH₃ and two alkanes, which it binds too weakly or not at all. In rev-vdW-DF2, 7 differences between them of over 0.2 eV (0.61 on average) were 25% off, and 100% had the right sign. So rev-vdW-DF2 missed our pass mark (0.2 eV and 25%, with differences under 50% off and 85% right in sign). Trends between faces are barely tested. No measured case had a halogen, a precursor or a large ligand, or was on Mo or a compound.", "A random 75 early fragments were searched again, about three times as hard and from another seed. In rev-vdW-DF2 that found a state over 0.1 eV lower (3% of a mean formation energy) in 6 of them, by at most 0.8 eV. The larger ones among them had had about 50 to 65 starts on PET-MAD, where later ones have 112."], "first_starts_that_became_something_else_on_PET-MAD": {"SiI* + Br* + I*": 14, "SiBrI* + I*": 11, "SiI2* + Br*": 3, "SiBr* + 2 I*": 2, "others": 1}, "formation_energy_eV": {"reaction": "HBr(g) + SiH4(g) + 2 HI(g) → SiBrI2* + 3.5 H2(g)", "rev-vdW-DF2": -3.92, "r²SCAN+rVV10": -3.8, "optB88-vdW": -3.91, "RPBE": -1.99, "range": "1.93 eV, 57% of their mean size (0.12 eV without RPBE)", "signs": "agree"}, "in_rev-vdW-DF2": {"bonded": "Si to 1 Si; I to 2 Mo (×2)", "bonds_to_the_slab_Å": {"Si2–Si(s)": [2.52], "I3–Mo(s)": [2.81, 2.82], "I4–Mo(s)": [2.81, 2.82]}, "own_bonds_Å": {"Br1–Si2": 2.38, "Si2–I3": 2.89, "Si2–I4": 2.89}, "bader_charge_e": -0.51, "bader_charges_e": {"Br1": -0.59, "Si2": 0.67, "I3": -0.29, "I4": -0.29}, "work_function_eV": {"clean": 4.92, "with_it": 4.69}, "d_band_centre_of_the_bonded_atoms_when_clean_eV": -0.32, "largest_move_of_a_slab_atom_Å": 0.16, "wavenumbers_cm-1": "44 46 66 73 86 89 95 121 121 164 212 271", "poses_and_their_eV_above_it_on_the_structures_mesh": [["Si to 1 Si; I to 2 Mo (×2)", 0.0], ["Br to 2 Mo; Si to 1 Si; I to 2 Mo", 0.06], ["Si to 1 Mo and 1 Si; I to 1 Mo", 0.36], ["Br to 1 Mo; Si to 1 Mo", 0.37]], "structure_Å": "Br1 0.00 0.00 2.69; Si2 1.45 1.57 1.65; I3 3.40 -0.57 1.51; I4 -0.82 3.35 1.51; Si(s) 1.26 1.35 -0.86; Mo(s) 4.03 0.67 -0.94; Mo(s) 2.17 -1.32 -0.92; Mo(s) 0.37 4.06 -0.94; Mo(s) -1.47 2.07 -0.92"}, "run_times": ["a search for a fragment's poses with the learned potential PET-MAD (58 atoms): 300 s on 16 vCPUs (AMD EPYC).", "relaxations with a learned potential, and not DFT (58 atoms): 22 s on one shared H100.", "rev-vdW-DF2 relaxation of a slab, 5 runs (54 to 58 atoms): 20 to 122 s each on 16 vCPUs (AMD EPYC, Intel Xeon).", "rev-vdW-DF2 single point on a slab, with a search for lower electronic states, 4 runs (54 to 58 atoms): 14 to 473 s each on 16 vCPUs (AMD EPYC, Intel Xeon).", "r²SCAN+rVV10 single point on a slab, with a search for lower electronic states, 2 runs (54 to 58 atoms): 105 to 147 s each on 16 vCPUs (Intel Xeon).", "optB88-vdW single point on a slab, with a search for lower electronic states, 2 runs (54 to 58 atoms): 19 to 58 s each on 16 vCPUs (AMD EPYC, Intel Xeon).", "RPBE single point on a slab, with a search for lower electronic states, 2 runs (54 to 58 atoms): 16 to 30 s each on 16 vCPUs (AMD EPYC, Intel Xeon).", "rev-vdW-DF2 force constants of an adsorbate by finite differences in the DFT code (58 atoms): 655 s on 16 vCPUs (Intel Xeon)."]}